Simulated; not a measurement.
{"formula": "Ag2GaBS4", "space_group": "I-4", "property": "point defect", "of": {"defect": "Be on B's site"}, "method": {"name": "r²SCAN supercell at one k-point, searched from several starting structures in PBEsol, corrected for its size, and set against HSE06's band edges", "program": "VASP 6.6.1, with our DFT code for the band edges and the permittivity, and pydefect 0.10.1 for the correction", "known_error": "Twenty-four acceptors' levels were 0.26 eV from measured ones on average, and mostly too deep; formation energies were 0.5 eV off for Schottky and Frenkel pairs, nearly all in halides, and a like calculation of neutral oxygen vacancies was 0.8 eV off."}, "notes": ["Charges from +1 to −1 were calculated, in a supercell of 48 atoms whose images lie 10.1 Å apart. There, at one mean-value k-point, away from Γ, VASP relaxed nine defect structures with PBEsol, and then, with r²SCAN, the best at each charge that the defect held. A relaxation stops, often at its first step in the second functional, once it is predicted to gain under 4 meV more in the first or 8 meV in the second, and that gain is counted. One that runs out of steps may have up to 50 meV left. The size correction (after Kumagai and Oba) uses a static permittivity of 9.0 to 9.5 by axis.", "The remaining notes are on the crystal's structure and ground state.", "r²SCAN puts Cu's and Ag's filled d levels too high, so such a compound's gap is typically 0.6 to 1.1 eV too narrow, and can close."], "caution": "Some of these results are doubtful; see the notes after them.", "structure": {"cell": {"a": 5.611, "c": 9.543}, "sites": [["Ag", "2a", 0, 0, 0], ["Ag", "2c", 0, 0.5, 0.25], ["Ga", "2b", 0, 0, 0.5], ["B", "2d", 0, 0.5, 0.75], ["S", "8g", 0.1853, 0.2802, 0.637]], "relaxed_in": "r²SCAN", "starting_structure": "a calculated one from the Alexandria database"}, "values": {"host_band_gap_eV": 2.82, "stable_charges": [0, -1], "transition_levels": [{"charges": "0/-1", "above_valence_band_eV": 0.14, "below_conduction_band_eV": 2.68, "kind": "shallow acceptor"}], "formation_energy_with_fermi_level_at_valence_band_top_eV": {"+1": 1.52, "0": 1.09, "-1": 1.23}, "formation_energy_with_fermi_level_in_mid_gap_eV": -0.18, "growth_for_these_energies": {"favours_the_defect": "most", "chemical_potentials_from_elements_at_0_K_eV": {"Be": -2.26, "B": -1.01}, "in_equilibrium_with": ["the phases into which the crystal would decompose, in its place", "solid AgBS₂ (structure by analogy)", "solid BS₂", "solid BeS from the Materials Project", "solid Ag₃BS₃ (structure by analogy)"]}}, "ground_state": {"method": "r²SCAN", "program": "our DFT code", "energy_above_hull_meV_per_atom": 20, "magnetic_order": "none"}, "notes_on_the_results": {"notes": ["Aligned by the mean electrostatic potential, HSE06's valence-band top lies 0.51 eV below r²SCAN's, and its conduction-band bottom 0.21 eV above r²SCAN's, whose gap is 2.09 eV with the supercell's settings. Unless it is said below, a deep level stays put while those edges move, so its depth changes by that edge's shift.", "The level (0/−1) is shallow: no deeper state of its hole was found by a search that began in PBEsol, and a hydrogen-like model with a calculated band mass of 0.9 free-electron masses binds it by roughly 0.14 eV. No positive state was found to be stable in the gap (though the crossing (+1/−1) lies only 0.14 eV inside the valence band).", "At a charge of −1, it has 4 S at 2.08 Å, where B had 4 S at 1.94 Å.", "At a charge of +1 it or the atoms near it can rearrange, but the best such structure that was found misses being stable by 0.43 eV where it comes nearest: it has 4 S at 1.99 to 2.23 Å, where B had 4 S at 1.94 Å, and lies 0.4 Å off the site, and one S atom has moved 0.9 Å off its site, and two S have formed a bond of 2.13 Å.", "These energies put the crystal 20 meV per atom above its competing phases of other formulas, which is within the functional's error, so it is taken as level with them, which narrows the chemical potentials' range or fixes them.", "With the Fermi level less than 1.58 eV below the conduction-band bottom its energy is below zero, so it would form until it had pushed the Fermi level back.", "Only the nearest neighbours are listed, so longer bonds may be left out. HSE06 often makes so wide a gap too narrow, by a few tenths of an eV or, in the widest, by over 2 eV, so levels may lie further from one edge or both than is given, and one just inside the true gap may be missed. The edges' error also passes into the formation energies of charged states, and of those with a shallow or localised carrier."]}, "run_times": {"this_property": ["Our DFT code, r²SCAN single point (8 atoms, 4×4×4 k-mesh): 8 s on 4 vCPUs (AMD EPYC).", "Our DFT code, HSE06 single point with band energies (8 atoms, 4×4×4 k-mesh, bands at 1 k-point): 25 s on 16 vCPUs (AMD EPYC).", "Our DFT code, r²SCAN single point with band energies (8 atoms, 5×5×5 k-mesh, bands at 4 k-points): 7 s on 4 vCPUs (AMD EPYC).", "Our DFT code, r²SCAN DFPT Γ-point phonons, permittivity and Born charges with their ground state (8 atoms, 5×5×5 k-mesh, further k-points of its own for the field's response): 21 s on 16 vCPUs (AMD EPYC).", "pydefect, finite-size charge corrections, 8 runs: 2 s each on 4 vCPUs (Intel Xeon), summing to 16 s.", "Its runs, timed or not, include those on the perfect crystal, and any on an element, but not those behind its hull of competing phases."]}}